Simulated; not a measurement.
{"formula": "Ba2YFe3O8", "space_group": "P4/mmm", "property": "dielectric response", "method": {"name": "r²SCAN+U (U = 2.5 eV on Fe) finite displacements for the vibrations and the Born charges, by forces and Berry phases, and HSE06 perturbation theory for the electronic permittivity, at 0 K, in its magnetic order", "program": "dft", "known_error": "In our tests of this method on magnetic insulators in which HSE06 gave a value, most of them with a U, the electronic permittivity was typically 5% from the measured one (12 crystals, whose mean errors reached 10%), and the static one typically 7% (15, many measured at room temperature, whose mean errors reached 21%)."}, "notes": ["Perturbation theory here doesn't take r²SCAN with spin, so the electronic permittivity is HSE06's, on the same structure.", "The indices and the reflectance, at normal incidence, hold well below the gap and above the vibrations, and the polarisability is by Clausius and Mossotti's relation. A single permittivity is a mean over directions, and the single index and the reflectance follow from the mean electronic permittivity. The principal indices are listed lowest first, and the birefringence is their spread.", "Tensors have x along a and y in the plane of a and b, and a Born tensor is that of the atom at its site's listed position, with a row for each direction of the field. An element's sites are numbered in the structure's order.", "The listed frequencies are harmonic, at Γ and transverse, with each degenerate set given once. Stability away from Γ wasn't calculated.", "The remaining notes are on the crystal's structure and ground state.", "In our tests on oxides, the gap in r²SCAN with a U missed measured ones by 0.5 eV on average, and was about as often too wide as too narrow.", "r²SCAN+U can choose the wrong magnetic order, or give one to a crystal that really has none."], "caution": "Some of these results are doubtful; see the notes after them.", "structure": {"cell": {"a": 3.924, "c": 11.836}, "sites": [["Ba", "2g", 0, 0, 0.3375], ["Y", "1a", 0, 0, 0], ["Fe", "1d", 0.5, 0.5, 0.5], ["Fe", "2h", 0.5, 0.5, 0.1599], ["O", "2e", 0, 0.5, 0.5], ["O", "2h", 0.5, 0.5, 0.3155], ["O", "4i", 0, 0.5, 0.1173]], "relaxed_in": "r²SCAN+U (U = 2.5 eV on Fe)", "starting_structure": "a calculated one from the Materials Project"}, "values": {"static_permittivity": 22.8, "electronic_permittivity": 4.88, "ionic_permittivity": 17.9, "refractive_index": 2.21, "principal_refractive_indices": [2.176, 2.226, 2.226], "birefringence": 0.05, "reflectance_below_the_gap": 0.142, "electronic_polarisability_Å3_per_formula_unit": 24.5, "static_permittivity_tensor": [[20.5, 0, 0], [0, 20.5, 0], [0, 0, 27.3]], "electronic_permittivity_tensor": [[4.96, 0, 0], [0, 4.96, 0], [0, 0, 4.73]], "born_charges_e": [{"site": "Ba", "mean": 2.72, "tensor": [[2.8, 0, 0], [0, 2.8, 0], [0, 0, 2.56]]}, {"site": "Y", "mean": 4.08, "tensor": [[3.71, 0, 0], [0, 3.71, 0], [0, 0, 4.8]]}, {"site": "Fe1", "mean": 4.24, "tensor": [[4.59, 0, 0], [0, 4.59, 0], [0, 0, 3.52]]}, {"site": "Fe2", "mean": 3.25, "tensor": [[3.63, 0, 0], [0, 3.63, 0], [0, 0, 2.49]]}, {"site": "O1", "mean": -2.76, "tensor": [[-3.96, 0, 0], [0, -2.26, 0], [0, 0, -2.07]]}, {"site": "O2", "mean": -2.25, "tensor": [[-1.84, 0, 0], [0, -1.84, 0], [0, 0, -3.08]]}, {"site": "O3", "mean": -2.55, "tensor": [[-3.31, 0, 0], [0, -2.33, 0], [0, 0, -2.03]]}], "infrared_active_frequencies_cm-1": [86, 97, 161, 181, 185, 222, 281, 293, 294, 330, 470, 495, 557, 641], "permittivity_that_each_adds": [0.5, 4.5, 0.14, 1.25, 0.33, 1.45, 2.88, 0.0, 4.76, 1.28, 0.0, 0.3, 0.36, 0.15], "other_optical_frequencies_cm-1": [90, 138, 147, 192, 219, 256, 293, 300, 360, 478, 487, 684], "highest_polar_longitudinal_frequency_cm-1": 690}, "ground_state": {"method": "r²SCAN+U", "program": "dft", "energy_above_hull_meV_per_atom": 1, "magnetic_order": "antiferromagnetic"}, "notes_on_the_results": {"notes": ["Of the 17.9 that the ions add to the mean permittivity, 4.76 comes from the vibration at 294 cm⁻¹ (kinetic energy 73% O and 26% Fe), 4.50 from that at 97 cm⁻¹ (31% O, 31% Ba, 27% Fe and 10% Y) and 2.88 from that at 281 cm⁻¹ (83% O and 15% Fe). The lowest vibration that adds 0.1 or more is at 86 cm⁻¹ (35% Y, 31% Ba, 17% Fe and 16% O), and adds 0.50. The polar vibrations' mean frequency, weighted by what each adds and taken over inverse squares, is 157 cm⁻¹.", "The lowest optical vibration's kinetic energy is 35% Y, 31% Ba, 17% Fe and 16% O, and the highest one's 83% O and 17% Fe.", "Where the gap without exact exchange is narrow or closed, as it is here, HSE06's electronic permittivity can be far off.", "Whether it has a gap depends on its magnetic state, since it is a metal in at least one other that was tried.", "The structure's symmetry forbids piezoelectricity.", "For comparison, the crystal was relaxed again and calculated wholly in PBEsol, with a U of 3.5 eV on Fe. Its volume there is 2.0% smaller. That gives a mean electronic permittivity of 6.37 and a static one of 25.5, with the lowest vibration at 82 cm⁻¹. That relaxation, and any run in PBEsol with phonons or Berry phases, count in this record's times, but not in its values."]}, "run_times": {"this_property": ["r²SCAN+U finite-difference Γ-point phonons with their ground state (28 atoms, 75 k-points, spin-polarised): 29 min on 16 vCPUs (AMD EPYC).", "r²SCAN+U single point with Berry-phase polarisation, 19 runs (28 atoms, 6×6×6 k-mesh, spin-polarised): 2.1 to 11 min each on 16 vCPUs, summing to 95 min.", "HSE06 single point (28 atoms, 25 k-points, spin-polarised): 2.2 min on 16 vCPUs (AMD EPYC).", "HSE06 DFPT permittivity and Born charges with their ground state (28 atoms, 25 k-points, spin-polarised): 30 min on 32 vCPUs (Intel Xeon).", "PBEsol+U single point, 2 runs (28 atoms, spin-polarised): 45 s (25 k-points) and 2.5 min (100 k-points) on 4 vCPUs (Intel Xeon).", "PBEsol+U relaxation (28 atoms, 25 k-points, spin-polarised, 6 steps): 45 s on 16 vCPUs (Intel Xeon).", "PBEsol+U single point with band energies, 2 runs (28 atoms, 100 k-points, spin-polarised): 45 s (bands at 34 k-points) and 75 s (bands at 20 k-points) on 16 vCPUs (Intel Xeon).", "PBEsol+U DFPT Γ-point phonons, permittivity and Born charges with their ground state (28 atoms, 64 k-points, 256-point k-mesh for the field's response in a reduced basis, spin-polarised): 44 min on 32 vCPUs (AMD EPYC).", "Together these used 74 vCPU-hours."]}}